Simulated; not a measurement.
{"material": "P-62m Pd₂Si(0001) on P-3m1 Sb₂Te(0001)", "family": "joints between two conductors", "design": {"substrate": "Sb2Te", "film": "Pd2Si", "fit": 1}, "method": "One abrupt interface between two stoichiometric slabs in vacuum, at 0 K, with the film strained to the substrate. Indices are on the axes of each space group's standard setting. Each crystal was relaxed beforehand in r²SCAN+rVV10 in VASP. The learned potential PET-MAD ranked its faces and endings, and with D3 chose the arrangement, and but for magnetic metals and some other magnets set the film's thinning and inner displacements and each slab's far face, which DFT holds as they are. r²SCAN+rVV10 in our DFT code (PAW, 480 eV, dipole correction) relaxed up to 6 Å on each side of the interface, and the same atoms of each slab alone, for up to three pairs of endings. The values are those of the pair with the highest work of separation less the cost of its two cuts, which is the potential's less what the bare slabs gain in DFT.", "check_against_measurements": {"summary": "The works were compared with published values for 30 pairs. The 6 pairs of solid elements, whose values rest on estimated surface energies, were 0.27 J/m² off (root mean square), but the 24 of a metal on a carbide, nitride or boride, mostly measured as liquid drops and then raised by 28% (the median by which the solid metals' calculated surface energies exceed their liquids' measured surface tensions), were 1.3 J/m² too high on average, and their differences hardly beat predicting none (1.15 against 1.26 J/m²). The work functions of 41 faces, nearly all of elements, were 0.31 eV off, and 0.11 eV too low on average. Works between other compounds, and the distance, are unchecked. About a fifth of the library was added after this comparison: most of its magnets, ordered alloys and semimetals, every crystal of over 24 atoms, and those with Pr, Nd or a noble gas.", "properties": {"work of separation": {"bar": "missed, with an error in a change of 1.18 J/m², against a bar of 0.45 and 1.44 for predicting no change", "least_change_taken_as_resolved": "1.45 J/m²"}, "contact potential": {"bar": "missed, with an error in a change of 0.41 eV, against a bar of 0.30 and 0.82 for predicting no change", "least_change_taken_as_resolved": "0.45 eV"}}}, "warnings": ["Nothing tests how far the two crystals would react in time, or whether this interface could be grown. Other faces, endings or oxygen contents can give very different values."], "caution": "Some of these results are doubtful; see the notes after them.", "substrate": {"formula": "Sb2Te", "space_group": "P-3m1", "lattice_lengths_A": [4.316, 4.316, 17.768], "face": "(0001)", "cells_in_the_ending": 1, "outer_planes_before_relaxing": "Sb, Sb at 1.5 Å", "on_the_relaxed_bare_face": "each element's outermost atom lies at a depth of 0.0 Å for Sb and 7.9 Å for Te", "bare_work_function_eV": 4.35}, "film": {"formula": "Pd2Si", "space_group": "P-62m", "lattice_lengths_A": [6.466, 6.466, 3.492], "face": "(0001)", "cells_in_the_ending": 1, "outer_planes_before_relaxing": "Pd₃Si, Pd₃Si₂ at 1.7 Å", "on_the_relaxed_bare_face": "each element's outermost atom lies at a depth of 0.0 Å for Si and 0.1 Å for Pd", "note": "The lattice lengths are the unstrained crystal's, and the bare levels the strained film's.", "bare_work_function_eV": 4.68}, "fit": "4 cells of Pd₂Si(0001) on 9 of Sb₂Te(0001), with [11-20] along [11-20], in 145.2 Å² and 225 atoms; the film is strained by +0.1% and +0.1% in the plane and −0.1% along its normal", "values": {"work_of_separation_J_per_m2": 1.18, "shortest_distance_across_A": 2.57, "contact_potential_eV": 0.33}, "standard_errors": {"work_of_separation_J_per_m2": 0.04, "contact_potential_eV": 0.11, "shortest_distance_across_A": 0.01}, "definitions": {"work_of_separation_J_per_m2": "The energy to part the interface into two relaxed slabs, with the film still strained.", "shortest_distance_across_A": "The shortest distance between an atom of the substrate and one of the film.", "contact_potential_eV": "The film's work function less the substrate's, on the bare faces that join.", "standard_errors": "Rough allowances for tied endings, a field in a slab, charge in r²SCAN's bands or a semimetal's gap on the k-mesh. They aren't statistical, and leave out the method's own error."}, "search": ["the learned potential PET-MAD, with D3's dispersion, relaxed 32 placings of 4 pairs of endings, and has a work of separation of 1.41 J/m² for this one", "Sb₂Te ends, before relaxing and in one cell of its face, in Sb, Sb at 1.5 Å", "Pd₂Si ends, before relaxing and in one cell of its face, in Pd₃Si, Pd₃Si₂ at 1.7 Å"], "other_endings": ["in the same DFT with Pd₂Si ending in Pd₃Si₂, Pd₃Si at 1.7 Å, which ranks 0.07 J/m² behind: contact potential +0.19 eV and work of separation 1.11 J/m², with a bare work function of 4.54 eV for Pd₂Si and Pd–Sb nearest across (its joined cell's furthest atom, of Sb, moved 0.45 Å)", "in the same DFT with Sb₂Te ending in Te, Sb at 1.7 Å, which ranks 0.23 J/m² behind: contact potential +0.28 eV and work of separation 0.95 J/m², with a bare work function of 4.40 eV for Sb₂Te and Pd–Te nearest across (its joined cell's furthest atom, of Te, moved 0.42 Å)", "another pair of endings ties with the first, in this ranking or in the potential's alone, so its values could have come first"], "bonding": "shortest distance across 2.57 Å (Pd–Sb, the film's atom first); contacts within 1.17 times their covalent radii and 0.7 Å of both atoms' shortest: Pd–Sb 12.4 per nm² at 2.57–3.15 Å, Si–Sb 0.7 per nm² at 2.61 Å", "structure": {"cell_A": [[12.947, 0.0, 0.0], [-6.474, 11.213, 0.0], [0.0, 0.0, 43.2]], "symbols": "Te Sb Te Sb Te Sb Sb Sb Sb Te Sb Te Sb Te Sb Sb Sb Sb Te Sb Te Sb Te Sb Sb Sb Sb Te Sb Te Sb Te Sb Sb Sb Sb Te Sb Te Sb Te Sb Sb Sb Sb Te Sb Te Sb Te Sb Sb Sb Sb Te Sb Te Sb Te Sb Sb Sb Sb Te Sb Te Sb Te Sb Sb Sb Sb Te Sb Te Sb Te Sb Sb Sb Sb Pd Pd Pd Si Si Pd Pd Pd Si Pd Pd Pd Si Si Pd Pd Pd Si Pd Pd Pd Si Si Pd Pd Pd Si Pd Pd Pd Si Si Pd Pd Pd Si Pd Pd Pd Si Si Pd Pd Pd Si Pd Pd Pd Si Si Pd Pd Pd Si Pd Pd Pd Si Si Pd Pd Pd Si Pd Pd Pd Si Si Pd Pd Pd Si Pd Pd Pd Si Si Pd Pd Pd Si Pd Pd Pd Si Si Pd Pd Pd Si Pd Pd Pd Si Si Pd Pd Pd Si Pd Pd Pd Si Si Pd Pd Pd Si Pd Pd Pd Si Si Pd Pd Pd Si Pd Pd Pd Si Si Pd Pd Pd Si Pd Pd Pd Si Si Pd Pd Pd Si Pd Pd Pd Si Si Pd Pd Pd Si", "substrate_atoms": 81, "positions_from_the_learned_potential_A": [[0.0, 2.49, 6.92], [2.16, 1.25, 8.6], [0.0, 0.0, 10.56], [0.0, 2.49, 12.48], [2.16, 1.25, 14.17], [0.0, 0.0, 16.72], [-0.02, 2.5, 18.26], [2.08, 1.32, 20.52], [6.46, 11.16, 22.19], [-2.16, 6.23, 6.92], [0.0, 4.99, 8.6], [-2.16, 3.74, 10.56], [-2.16, 6.23, 12.48], [0.0, 4.98, 14.17], [-2.16, 3.74, 16.72], [-2.16, 6.2, 18.27], [0.06, 5.01, 20.44], [10.76, 3.77, 21.75], [-4.32, 9.97, 6.92], [-2.15, 8.73, 8.6], [-4.32, 7.48, 10.56], [-4.32, 9.97, 12.48], [-2.16, 8.72, 14.17], [-4.32, 7.48, 16.72], [-4.28, 9.98, 18.27], [-2.08, 8.69, 20.29], [8.62, 7.48, 21.63], [4.32, 2.49, 6.92], [6.48, 1.25, 8.6], [4.32, 0.0, 10.56], [4.32, 2.49, 12.48], [6.47, 1.25, 14.17], [4.32, 0.0, 16.72], [4.32, 2.47, 18.28], [6.54, 1.24, 20.46], [-2.17, 11.17, 21.74], [2.16, 6.23, 6.92], [4.32, 4.99, 8.6], [2.16, 3.74, 10.56], [2.16, 6.23, 12.48], [4.32, 4.98, 14.17], [2.16, 3.74, 16.72], [2.18, 6.25, 18.27], [4.31, 4.91, 20.48], [2.17, 3.8, 22.25], [0.0, 9.97, 6.92], [2.16, 8.73, 8.6], [0.0, 7.48, 10.56], [0.0, 9.97, 12.48], [2.16, 8.72, 14.17], [0.0, 7.48, 16.72], [-0.01, 10.0, 18.25], [2.13, 8.76, 20.48], [-0.0, 7.47, 22.17], [8.63, 2.49, 6.92], [10.79, 1.25, 8.6], [8.63, 0.0, 10.56], [8.63, 2.49, 12.48], [10.79, 1.25, 14.17], [8.63, 0.0, 16.72], [8.67, 2.48, 18.25], [10.76, 1.19, 20.45], [8.64, 0.01, 22.25], [6.47, 6.23, 6.92], [8.64, 4.99, 8.6], [6.47, 3.74, 10.56], [6.47, 6.23, 12.48], [8.63, 4.98, 14.17], [6.47, 3.74, 16.72], [6.45, 6.24, 18.26], [8.57, 4.92, 20.28], [6.49, 3.72, 22.21], [4.32, 9.97, 6.92], [6.48, 8.73, 8.6], [4.32, 7.48, 10.56], [4.32, 9.97, 12.48], [6.47, 8.72, 14.17], [4.32, 7.48, 16.72], [4.29, 9.94, 18.25], [6.44, 8.79, 20.28], [4.38, 7.48, 21.77], [3.7, 1.88, 36.28], [-0.09, 3.43, 36.28], [3.14, 5.94, 36.28], [5.49, 5.62, 36.0], [2.25, 3.75, 35.99], [4.77, 7.48, 34.56], [0.99, 5.31, 34.55], [4.23, 4.06, 34.56], [2.25, 7.49, 34.67], [3.78, 1.89, 32.84], [-0.13, 3.36, 32.84], [3.1, 6.01, 32.84], [5.49, 5.62, 32.78], [2.25, 3.75, 32.77], [4.81, 7.48, 31.11], [0.96, 5.28, 31.11], [4.21, 4.1, 31.11], [2.25, 7.49, 31.11], [3.78, 1.88, 29.36], [-0.13, 3.36, 29.36], [3.1, 6.01, 29.36], [5.49, 5.62, 29.36], [2.25, 3.75, 29.36], [4.8, 7.46, 27.6], [0.98, 5.28, 27.66], [4.2, 4.09, 27.65], [2.29, 7.47, 27.64], [3.73, 1.85, 25.92], [-0.1, 3.42, 25.92], [3.1, 5.93, 25.88], [5.49, 5.6, 25.76], [2.25, 3.72, 25.85], [4.73, 7.55, 24.31], [0.92, 5.46, 24.11], [4.25, 3.94, 24.14], [2.29, 7.5, 24.2], [10.18, 1.88, 36.28], [6.38, 3.43, 36.28], [-3.33, 5.94, 36.28], [-0.99, 5.62, 36.0], [8.72, 3.75, 35.99], [-1.71, 7.48, 34.56], [7.46, 5.31, 34.55], [-2.24, 4.06, 34.56], [-4.22, 7.49, 34.67], [10.26, 1.89, 32.84], [6.34, 3.36, 32.84], [-3.37, 6.01, 32.84], [-0.98, 5.62, 32.78], [8.72, 3.75, 32.77], [-1.66, 7.48, 31.11], [7.43, 5.28, 31.11], [-2.26, 4.1, 31.11], [-4.22, 7.49, 31.11], [10.26, 1.88, 29.36], [6.34, 3.36, 29.36], [-3.37, 6.01, 29.36], [-0.99, 5.62, 29.36], [8.72, 3.75, 29.36], [-1.67, 7.5, 27.64], [7.42, 5.27, 27.64], [-2.26, 4.1, 27.64], [-4.24, 7.5, 27.65], [10.23, 1.88, 25.93], [6.31, 3.34, 25.95], [-3.38, 6.0, 25.94], [-0.99, 5.65, 25.87], [8.69, 3.75, 25.84], [-1.68, 7.45, 24.28], [7.47, 5.26, 24.24], [-2.24, 4.07, 24.29], [-4.21, 7.48, 24.2], [0.46, 7.49, 36.28], [-3.33, 9.03, 36.28], [6.38, 0.34, 36.28], [8.72, 0.01, 36.0], [-0.99, 9.36, 35.99], [8.0, 1.88, 34.56], [-2.25, 10.92, 34.55], [0.99, 9.67, 34.56], [5.49, 1.88, 34.67], [0.55, 7.49, 32.84], [-3.37, 8.96, 32.84], [6.34, 0.4, 32.84], [8.73, 0.01, 32.78], [-0.99, 9.36, 32.77], [8.05, 1.87, 31.11], [-2.28, 10.88, 31.11], [0.98, 9.71, 31.11], [5.49, 1.88, 31.11], [0.55, 7.49, 29.36], [-3.37, 8.97, 29.36], [6.34, 0.4, 29.36], [8.72, 0.01, 29.36], [-0.99, 9.36, 29.36], [8.05, 1.88, 27.66], [-2.27, 10.87, 27.63], [0.96, 9.69, 27.68], [5.47, 1.86, 27.65], [0.58, 7.49, 25.98], [-3.37, 8.97, 25.91], [6.39, 0.37, 25.95], [8.73, 0.04, 25.84], [-0.97, 9.32, 25.85], [7.95, 1.92, 24.19], [-2.15, 10.88, 24.28], [0.96, 9.58, 24.17], [5.47, 1.81, 24.2], [6.94, 7.49, 36.28], [3.14, 9.03, 36.28], [-0.1, 0.34, 36.28], [2.25, 0.01, 36.0], [5.49, 9.36, 35.99], [1.53, 1.88, 34.56], [4.23, 10.92, 34.55], [-5.48, 9.67, 34.56], [-0.99, 1.88, 34.67], [7.02, 7.49, 32.84], [3.11, 8.96, 32.84], [-0.14, 0.4, 32.84], [2.25, 0.01, 32.78], [5.49, 9.36, 32.77], [1.58, 1.87, 31.11], [4.2, 10.88, 31.11], [-5.5, 9.71, 31.11], [-0.99, 1.88, 31.11], [7.02, 7.49, 29.36], [3.1, 8.97, 29.36], [-0.13, 0.4, 29.36], [2.25, 0.01, 29.36], [5.49, 9.36, 29.36], [1.57, 1.9, 27.66], [4.24, 10.88, 27.65], [-5.51, 9.71, 27.63], [-0.98, 1.9, 27.65], [7.0, 7.48, 25.9], [3.09, 9.03, 25.93], [-0.12, 0.45, 25.93], [-4.24, 11.21, 25.75], [5.5, 9.4, 25.84], [1.47, 1.92, 24.15], [4.27, 10.98, 24.17], [-5.51, 9.68, 24.25], [-1.01, 1.96, 24.18]], "relaxed_positions_A": [[0.0, 2.49, 6.92], [2.16, 1.25, 8.6], [0.0, 0.0, 10.56], [0.0, 2.49, 12.48], [2.16, 1.25, 14.17], [0.0, 0.0, 16.72], [-0.01, 2.5, 18.26], [2.12, 1.33, 20.63], [6.48, 11.19, 22.27], [-2.16, 6.23, 6.92], [0.0, 4.99, 8.6], [-2.16, 3.74, 10.56], [-2.16, 6.23, 12.48], [0.0, 4.98, 14.17], [-2.16, 3.74, 16.72], [-2.17, 6.2, 18.27], [0.08, 4.99, 20.58], [10.73, 3.8, 21.81], [-4.32, 9.97, 6.92], [-2.15, 8.73, 8.6], [-4.32, 7.48, 10.56], [-4.32, 9.97, 12.48], [-2.16, 8.72, 14.17], [-4.32, 7.48, 16.72], [-4.3, 9.97, 18.26], [-2.05, 8.67, 20.3], [8.63, 7.48, 21.62], [4.32, 2.49, 6.92], [6.48, 1.25, 8.6], [4.32, 0.0, 10.56], [4.32, 2.49, 12.48], [6.47, 1.25, 14.17], [4.32, 0.0, 16.72], [4.33, 2.47, 18.26], [6.51, 1.25, 20.54], [-2.16, 11.11, 21.81], [2.16, 6.23, 6.92], [4.32, 4.99, 8.6], [2.16, 3.74, 10.56], [2.16, 6.23, 12.48], [4.32, 4.98, 14.17], [2.16, 3.74, 16.72], [2.18, 6.24, 18.27], [4.31, 4.92, 20.58], [2.2, 3.77, 22.34], [0.0, 9.97, 6.92], [2.16, 8.73, 8.6], [0.0, 7.48, 10.56], [0.0, 9.97, 12.48], [2.16, 8.72, 14.17], [0.0, 7.48, 16.72], [0.01, 9.99, 18.24], [2.14, 8.74, 20.55], [-0.02, 7.48, 22.24], [8.63, 2.49, 6.92], [10.79, 1.25, 8.6], [8.63, 0.0, 10.56], [8.63, 2.49, 12.48], [10.79, 1.25, 14.17], [8.63, 0.0, 16.72], [8.66, 2.48, 18.24], [10.78, 1.22, 20.52], [8.66, 0.0, 22.28], [6.47, 6.23, 6.92], [8.64, 4.99, 8.6], [6.47, 3.74, 10.56], [6.47, 6.23, 12.48], [8.63, 4.98, 14.17], [6.47, 3.74, 16.72], [6.47, 6.25, 18.26], [8.54, 4.92, 20.29], [6.5, 3.74, 22.28], [4.32, 9.97, 6.92], [6.48, 8.73, 8.6], [4.32, 7.48, 10.56], [4.32, 9.97, 12.48], [6.47, 8.72, 14.17], [4.32, 7.48, 16.72], [4.29, 9.95, 18.24], [6.47, 8.84, 20.3], [4.42, 7.5, 21.81], [3.69, 1.88, 36.38], [-0.1, 3.43, 36.38], [3.13, 5.94, 36.38], [5.48, 5.62, 36.1], [2.24, 3.75, 36.09], [4.76, 7.48, 34.65], [0.98, 5.31, 34.65], [4.22, 4.06, 34.65], [2.24, 7.49, 34.76], [3.77, 1.89, 32.94], [-0.14, 3.36, 32.94], [3.09, 6.01, 32.94], [5.48, 5.62, 32.87], [2.24, 3.75, 32.87], [4.8, 7.48, 31.2], [0.95, 5.28, 31.2], [4.2, 4.1, 31.2], [2.24, 7.49, 31.2], [3.77, 1.88, 29.46], [-0.14, 3.36, 29.46], [3.09, 6.01, 29.46], [5.48, 5.62, 29.46], [2.24, 3.75, 29.46], [4.8, 7.47, 27.71], [0.98, 5.28, 27.76], [4.2, 4.08, 27.75], [2.27, 7.48, 27.73], [3.71, 1.87, 26.01], [-0.1, 3.42, 26.0], [3.11, 5.94, 25.99], [5.49, 5.61, 25.92], [2.24, 3.74, 26.04], [4.73, 7.5, 24.37], [1.01, 5.42, 24.21], [4.24, 3.95, 24.22], [2.3, 7.5, 24.27], [10.17, 1.88, 36.38], [6.37, 3.43, 36.38], [-3.34, 5.94, 36.38], [-1.0, 5.62, 36.1], [8.71, 3.75, 36.09], [-1.72, 7.48, 34.65], [7.45, 5.31, 34.65], [-2.25, 4.06, 34.65], [-4.23, 7.49, 34.76], [10.25, 1.89, 32.94], [6.33, 3.36, 32.94], [-3.38, 6.01, 32.94], [-0.99, 5.62, 32.87], [8.71, 3.75, 32.87], [-1.67, 7.48, 31.2], [7.42, 5.28, 31.2], [-2.27, 4.1, 31.2], [-4.23, 7.49, 31.2], [10.25, 1.88, 29.46], [6.33, 3.36, 29.46], [-3.38, 6.01, 29.46], [-1.0, 5.62, 29.46], [8.71, 3.75, 29.46], [-1.69, 7.48, 27.72], [7.42, 5.28, 27.72], [-2.27, 4.1, 27.72], [-4.24, 7.49, 27.72], [10.2, 1.87, 26.03], [6.31, 3.34, 26.03], [-3.39, 5.99, 25.99], [-1.0, 5.64, 25.95], [8.69, 3.75, 25.93], [-1.69, 7.46, 24.36], [7.42, 5.29, 24.34], [-2.25, 4.04, 24.37], [-4.23, 7.48, 24.23], [0.45, 7.49, 36.38], [-3.34, 9.03, 36.38], [6.37, 0.33, 36.38], [8.71, 0.01, 36.1], [-1.0, 9.36, 36.09], [7.99, 1.88, 34.65], [-2.26, 10.92, 34.65], [0.98, 9.67, 34.65], [5.48, 1.88, 34.76], [0.54, 7.49, 32.94], [-3.38, 8.96, 32.94], [6.33, 0.4, 32.94], [8.72, 0.01, 32.87], [-1.0, 9.36, 32.87], [8.04, 1.87, 31.2], [-2.29, 10.88, 31.2], [0.97, 9.71, 31.2], [5.48, 1.88, 31.2], [0.54, 7.49, 29.46], [-3.38, 8.97, 29.46], [6.33, 0.4, 29.46], [8.71, 0.01, 29.46], [-1.0, 9.36, 29.46], [8.03, 1.9, 27.75], [-2.29, 10.88, 27.72], [0.97, 9.69, 27.76], [5.46, 1.87, 27.73], [0.56, 7.48, 26.04], [-3.38, 8.97, 25.99], [6.36, 0.37, 26.05], [8.71, 0.02, 26.03], [-0.99, 9.33, 25.95], [7.92, 1.84, 24.3], [-2.2, 10.91, 24.37], [1.02, 9.62, 24.3], [5.44, 1.81, 24.28], [6.93, 7.49, 36.38], [3.13, 9.03, 36.38], [-0.11, 0.33, 36.38], [2.24, 0.01, 36.1], [5.48, 9.36, 36.09], [1.52, 1.88, 34.65], [4.22, 10.92, 34.65], [-5.49, 9.67, 34.65], [-1.0, 1.88, 34.76], [7.01, 7.49, 32.94], [3.1, 8.96, 32.94], [-0.15, 0.4, 32.94], [2.24, 0.01, 32.87], [5.48, 9.36, 32.87], [1.57, 1.87, 31.2], [4.19, 10.88, 31.2], [-5.51, 9.71, 31.2], [-1.0, 1.88, 31.2], [7.01, 7.49, 29.46], [3.09, 8.97, 29.46], [-0.14, 0.4, 29.46], [2.24, 0.01, 29.46], [5.48, 9.36, 29.46], [1.55, 1.89, 27.75], [4.22, 10.88, 27.75], [-5.51, 9.7, 27.72], [-1.0, 1.9, 27.73], [7.0, 7.49, 25.98], [3.12, 9.02, 26.02], [-0.15, 0.43, 26.02], [-4.25, 11.21, 25.91], [5.5, 9.38, 25.92], [1.42, 1.91, 24.22], [4.22, 11.0, 24.27], [-5.5, 9.7, 24.34], [-1.03, 1.96, 24.27]], "largest_force_eV_per_A": 0.022}, "notes_on_the_results": {"warnings": ["Sb₂Te has few states at its Fermi level, which its faces, strain or doping can therefore move, and it's calculated without spin–orbit coupling. On this k-mesh its slab shows a gap of 0.17 eV, within which that level is unsure, and the standard errors allow half of it."]}, "run_times": ["structure search with the learned potential PET-MAD and D3 (225 atoms): 232 s on 16 vCPUs (AMD EPYC).", "r²SCAN+rVV10 relaxation of a slab in our DFT code, 7 runs (81 to 225 atoms): 43 to 2,096 s each on 16 vCPUs (AMD EPYC, Intel Xeon).", "r²SCAN+rVV10 single point of a slab in our DFT code, 3 runs (225 atoms): 699 to 745 s each on 60 vCPUs (AMD EPYC, Intel Xeon).", "r²SCAN+rVV10 single point of a slab in our DFT code, 4 runs (81 to 144 atoms): 91 to 590 s each on 16 vCPUs (Intel Xeon)."]}